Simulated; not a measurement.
{"formula": "WSe2", "space_group": "C2/m", "property": "plasma frequency and Fermi velocity", "method": {"name": "r²SCAN+rVV10", "program": "The DFT code and BoltzTraP2 26.3.1", "known_error": "In our tests on 28 metals, its plasma frequencies missed the measured ones by 13% in the median and were mostly too high, most of all in the magnets Fe and FeSn, at 1.7 and 2.6 times the measured."}, "caution": "Some of these results are doubtful; see the notes after them.", "values": {"plasma_frequency_eV": null, "rms_fermi_velocity_1e5_m_per_s": null, "resistivity_times_mean_free_path_1e-16_ohm_m2": null}, "structure": {"cell": {"a": 13.57, "b": 3.297, "c": 5.905, "beta": 102.6}, "sites": [["W", "4i", 0.2437, 0, 0.3078], ["Se", "4i", 0.1451, 0, 0.8701], ["Se", "4i", 0.3916, 0, 0.6567]], "relaxed_in": "r²SCAN+rVV10", "starting_structure": "a calculated one from the Alexandria database"}, "ground_state": {"method": "r²SCAN+rVV10", "program": "dft", "energy_above_hull_meV_per_atom": 97, "magnetic_order": "none"}, "notes_on_the_results": {"notes": ["The sums over the Fermi surface are at 300 K, without spin–orbit coupling. The plasma frequency is Drude's, unscreened. All electrons are taken to have one mean free path λ, which isn't calculated. Correlations that make electrons heavier are left out. The figures below failed a check, so they are only a guide, and aren't given as values.", "The plasma frequency is 0.92 eV along b, 0.62 at 3° from c and 0.30 at 3° from the normal to the bc plane, with a root mean square of 0.67. The root-mean-square velocity is 2.02 × 10⁵ m/s. On their own k-mesh, these sums have 0.089 states per eV and atom at the Fermi level.", "The resistivity times λ is 152 × 10⁻¹⁶ Ω m² along b, 250 at 2° from c and 1100 at 2° from the normal to the bc plane, with a harmonic mean of 261. A product of over 999 isn't given as a value, since it is only rough, and the k-mesh's noise can make it far too low.", "These figures aren't quite converged: between the two densest k-meshes that were used, the lowest, the middle and the highest plasma frequency differ by 0.01, 0.03 and 0.05 eV, and their root mean square by 5%.", "These figures fail our check of the slopes at some points, where the interpolated ones are about 8% too shallow.", "The remaining notes are on the crystal's structure and ground state.", "The crystal lies 97 meV per atom above another structure of this formula, a measured one (COD 9012193) in space group P6_3/mmc.", "The ground state's bands, in r²SCAN+rVV10, touch or overlap only slightly, and that functional can close a real gap."]}, "run_times": {"this_property": ["r²SCAN+rVV10 single point with band energies, 13 runs (6 atoms, 405 k-points): from 9 s (bands at 320 k-points) to 35 s (bands at 2,404 k-points) on 16 vCPUs (Intel Xeon), summing to 4.2 min.", "BoltzTraP2, band interpolation and Boltzmann transport, 3 runs (6 atoms, 3 bands): from 3 s (168 irreducible k-points) to 10 s (1,217 irreducible k-points) on 4 vCPUs (AMD EPYC), summing to 17 s.", "BoltzTraP2, band interpolation and Boltzmann transport, 2 runs (6 atoms, 3 bands): 26 s (3,334 irreducible k-points) and 3.7 min (9,615 irreducible k-points) on 32 vCPUs (Intel Xeon).", "Together these used 3.4 vCPU-hours."]}}